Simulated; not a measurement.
{"formula": "ZrHg3", "space_group": "Pm-3m", "property": "phonon-limited electrical resistivity", "method": {"name": "Harmonic phonons and their coupling to the electrons by linear response in r²SCAN, without spin–orbit coupling, and then the Boltzmann equation, whose result our own script scales to the converged plasma energy", "program": "dft", "known_error": "In our tests it gave 0.35 to 1.6 times the measured resistivities of 37 compounds, and typically 0.85 times."}, "notes": ["The mesh of phonons stands for a supercell 13 Å wide. The electrons' smearing of 0.4 eV, with which the phonons were calculated, can hide a weak charge-density wave. For the sums over the Fermi surface, the phonons and their coupling were interpolated onto a much denser mesh.", "The wire is a square one along an edge of the cubic cell, whose walls scatter every electron diffusely. Wires in other directions may differ: in our two tests on cubic metals, they gave up to 7% more in NiAl, and about twice as much in ReO₃.", "Spin–orbit coupling is left out, which may matter with Hg.", "In our tests on 20 superconductors, λ in r²SCAN was typically 1.5 times the value inferred from experiment."], "caution": "Some of these results are doubtful; see the notes after them.", "structure": {"cell": {"a": 4.409}, "sites": [["Zr", "1a", 0, 0, 0], ["Hg", "3c", 0, 0.5, 0.5]], "relaxed_in": "r²SCAN", "starting_structure": "a measured one from the Crystallography Open Database"}, "values": {"resistivity_300K_microohm_cm": 39, "resistivity_rise_300K_percent_per_K": 0.34, "resistivity_77K_microohm_cm": 8.5, "resistivity_of_8nm_wire_along_best_of_three_axes_300K_microohm_cm": 50, "current_weighted_mean_free_path_300K_nm": 3.4, "drude_lifetime_300K_fs": 5.7, "electronic_thermal_conductivity_by_wiedemann_franz_300K_W_per_m_K": 19, "plasma_energy_eV": 4.7, "root_mean_square_fermi_speed_1e6_m_per_s": 0.47, "states_of_both_spins_at_fermi_level_per_eV_per_atom": 0.82, "electron_phonon_coupling_lambda": 0.63, "transport_electron_phonon_coupling": 0.78, "phonon_energy_below_which_half_of_the_transport_coupling_lies_meV": 7.4, "phonon_energy_below_which_half_of_the_resistivity_at_77K_lies_meV": 7.1}, "ground_state": {"method": "r²SCAN", "program": "dft", "energy_above_hull_meV_per_atom": 6, "magnetic_order": "none"}, "notes_on_the_results": {"notes": ["In μΩ cm, the resistivity is 1207 times the transport coupling, λ_tr, over the square of the plasma energy in eV, times 0.99 for how fully 300 K excites the phonons, and times 0.92 for the rest: the current favours the states that scatter least, and the bands change within kT of the Fermi level. The rise with temperature and the value at 77 K are by Ziman's formula, which at 77 K lay 10 to 80% above the full Boltzmann equation in our tests.", "The mean free path isn't scaled to the converged plasma energy, and its convergence with the mesh for the Fermi surface wasn't checked. With an eighth of the points on the mesh for the Fermi surface, the resistivity comes out within 1%, and the wire's differs by 1%. The full mesh's density of states is within 3% of the converged one. The phonons' own mesh wasn't refined. The phonons were calculated directly at none of the wavevectors that would double the primitive cell, so an instability there could be missed.", "The remaining notes are on the crystal's structure and ground state.", "Learned potentials relaxed some other structures of this formula and put them higher, and DFT didn't calculate them, so one may still be lower."]}, "run_times": {"this_property": ["r²SCAN single point (4 atoms, 5×5×5 k-mesh): 5 s on 4 vCPUs (AMD EPYC).", "r²SCAN relaxation, 2 runs (4 atoms, 2 steps): 7 s (500 k-points) and 16 s (2,916 k-points) on 4 vCPUs (AMD EPYC).", "r²SCAN DFPT electron–phonon coupling with its ground state, Boltzmann resistivity and Eliashberg equations (4 atoms, 9×9×9 k-mesh, 3×3×3 q-mesh, 22×22×22 fine k- and q-mesh): 3.4 min on 16 vCPUs (AMD EPYC).", "Together these used 55 vCPU-minutes."]}}